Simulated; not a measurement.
{"formula": "NaAg2Np3S8", "space_group": "R3m", "property": "orbital make-up of the electronic states", "method": {"name": "r²SCAN+rVV10, with Löwdin's projections of the states", "program": "our DFT code", "known_error": "In our tests on 61 crystals, our DFT code and VASP agreed within 0.05 eV on a centre and 1 point on a share nine times in ten, but another choice of orbitals often changes a share by 10 to 60% of itself, and typically moves a centre by 0.1 eV, or by 0.3 for an early metal's d and 0.7 for a metal's p."}, "notes": ["Our DFT code projects the states on free atoms' orbitals, made orthogonal by Löwdin's method, and our own script averages over energy, so counts and shares are approximate.", "A shell's centre is the mean energy of the middle 80% of its filled states, over all its element's atoms, and its marks are the means around their 10% and 90% points. Its count includes its share of the bonds, so a formally empty shell has one too.", "Energies are from the Fermi level, and states are counted down to −12 eV, or −17 for Np 6d and S 3p. A shell may have gaps between its marks, so its centre is a mean and needn't be a level. Weight in a distant band can pull a mark far out, and the centre too.", "In reality the 5f states of Np are much changed by spin–orbit coupling and by correlation, which are left out, so their figures are only a rough guide.", "Densities of states are of both spins, and are converged to about 5%, except beside narrow peaks and in dips. Those at the Fermi level are averaged over about 0.1 eV, so beside a steep edge they take in its tail.", "The rest of the states lies in shells that aren't named, such as most elements' outer s, or in no orbital, as between the atoms. Most metals' empty p shells aren't projected on, so their neighbours' counts and shares take in part of that weight.", "The d shell of Np is wide enough to take in part of the neighbours' states, so its weight in the filled states and at the Fermi level can be too high.", "The remaining notes are on the crystal's structure and ground state.", "A partly filled 5f shell has several states in r²SCAN, and a calculation can end in one that is up to 0.1 eV per atom above the lowest, with another gap and another ranking of the magnetic orders.", "The ground state's moments on neptunium are the spins alone, without the orbital moments that spin–orbit coupling brings. The real moments on neptunium, and their order, may be quite different, or they may vanish.", "r²SCAN+rVV10 can give a metal moments that are too large, or that the real one lacks, and can choose the wrong order."], "caution": "The crystal's structure or ground state is in some doubt; see the notes after the results.", "structure": {"cell": {"a": 8.17, "c": 17.919}, "sites": [["Na", "3a", 0, 0, 0], ["Ag", "3a", 0, 0, 0.2173], ["Ag", "3a", 0, 0, 0.5986], ["Np", "9b", 0.1673, 0.8327, 0.4373], ["S", "3a", 0, 0, 0.3601], ["S", "3a", 0, 0, 0.8481], ["S", "9b", 0.1492, 0.8508, 0.6899], ["S", "9b", 0.174, 0.826, 0.1805]], "relaxed_in": "r²SCAN+rVV10", "starting_structure": "a calculated one from the Alexandria database"}, "values": {"filled_shells": {"Ag 4d": {"electrons_per_atom": 9.7, "centre_eV": -3.58, "lower_mark_eV": -4.6, "upper_mark_eV": -1.6}, "Np 6d": {"electrons_per_atom": 2.3, "centre_eV": null, "lower_mark_eV": null, "upper_mark_eV": -1.7}, "Np 5f": {"electrons_per_atom": 3.9, "centre_eV": -1.02, "lower_mark_eV": -2.3, "upper_mark_eV": -0.4}, "S 3p": {"electrons_per_atom": 4.6, "centre_eV": -2.52, "lower_mark_eV": -4.3, "upper_mark_eV": -1.0}}, "states_at_the_fermi_level_per_eV_per_atom": 0.21, "mean_states_per_eV_per_atom_in_ranges_from_the_fermi_level": {"−1.5 to 0 eV": 0.89, "−0.3 to 0 eV": 0.37, "0 to 0.3 eV": 0.24, "0 to 1.5 eV": 0.54}, "shares_at_the_fermi_level_percent": {"S 3p": 53, "Np 5f": 27, "Ag 4d": 14, "Np 6d": 3, "the rest": 3}, "states_at_the_fermi_level_per_eV_per_atom_of_its_element": {"Ag 4d": 0.21, "Np 6d": 0.025, "Np 5f": 0.26, "S 3p": 0.19}}, "ground_state": {"method": "r²SCAN+rVV10", "program": "our DFT code", "energy_above_hull_meV_per_atom": 92, "magnetic_order": "antiferromagnetic", "kind_of_order_is_decided_in_this_method": false}, "notes_on_the_results": {"notes": ["Part of Np 6d lies far down, among the s bands, which pull its lower mark down to −12.4 eV, and can pull its centre too, which comes out at −4.54 eV, so neither is given as a value.", "Within 1.5 eV of the Fermi level the density of states, per eV and atom and averaged over about 0.1 eV, is highest (1.30) at +1.40 eV. Unaveraged, it is under 0.002, as in a gap or a very light band, from about +0.33 to +0.73 eV.", "The remaining notes are on the crystal's structure and ground state.", "The magnetic order is undecided, since the lowest states are too close to rank with confidence.", "In its magnetic order, a distortion strains the crystal by up to 2.1% and shifts atoms by up to 0.07 Å, which is averaged out in the structure that is given.", "The ground state's Fermi level lies about 0.3 eV below a gap of about 0.4 eV, with 2 holes between them for every 28 atoms. r²SCAN puts the filled 5f levels of neptunium too high and the empty ones too low, which can close a gap."]}, "run_times": {"this_property": ["Our DFT code, r²SCAN+rVV10 single point with density of states, with its SCF unconverged (28 atoms, 6×6×6 k-mesh, 10×10×10 k-mesh for the density of states, spin-polarised): 21 min on 16 vCPUs (Intel Xeon).", "Our DFT code, r²SCAN+rVV10 single point with density of states (28 atoms, 6×6×6 k-mesh, 10×10×10 k-mesh for the density of states, spin-polarised): 54 min on 32 vCPUs (Intel Xeon).", "Together these used 34 vCPU-hours."]}}